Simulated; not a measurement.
{"material": "amorphous SiO₂/largely crystalline HfO₂ with an oxide layer of Ga", "family": "dipole layers between amorphous silica and largely crystalline hafnia", "design": {"dopant": "Ga", "codopant": null, "share": 50}, "added_cations_1e14_per_cm2": {"Ga": 7.26}, "method": "Learned potentials made this structure. NEP89 quenched the two films, and PET-MAD relaxed them, and then, with every mass set to 25 u, melted the middle of the stack at 5000 K, held it at 3200 K for 4.5 ps, cooled it to 1400 K in 9 ps and then to 100 K, and relaxed it. r²SCAN at 500 eV (PAW, Γ point, dipole correction) then relaxed it for up to 12 steps, towards 0.12 eV/Å. Atoms tagged 0 stayed where the potentials put them, and those tagged 2 moved as one body. The undoped stacks' and crystalline oxides' values were calculated beforehand in the DFT code, with the same PAW files. A threshold shift is the vacuum step of a blank, which is the same stack with a layer of HfO₂, less this stack's.", "check_against_measurements": "This method missed its check: for six elements, differences between mean shifts were 0.32 V off, where 0.25 was allowed and predicting no change gives 0.44. That supports a large change's direction, and not its size. The other quantities are unchecked. No measured shift was compared for Ga.", "limits": "There is no silicon channel, gate metal or fixed charge, and the layer was put at the interface by hand. The potentials have no explicit long-range electrostatics. PET-MAD's energies favour large dipoles more than r²SCAN's do, so it probably exaggerates differences between layers. The slab's free faces can set its gap. The melt's height is fixed by an assumed volume for each oxide, which the added thickness mostly repeats.", "note": "This is one small glass. Its step scatters from glass to glass by 0.6 to 1.2 V, depending on the layer, so only the mean of many is a prediction. A state's shares are as the DFT code divides it among the atoms, and another division would give other shares.", "zero_of_the_shifts": "The blank only adds HfO₂ to HfO₂, which should shift nothing, yet its vacuum step lies 0.26 ± 0.05 V from that of the stack with no layer, for an unknown cause. So the zero of these shifts is unsure by about that much, and those from the blank were mostly more negative than the measured ones.", "threshold_shift_of_all_cells_V": {"mean": 0.137, "standard_error": 0.067, "cells": 128, "mean_from_the_stack_with_no_layer": 0.402}, "r2SCAN": {"vacuum_step_hafnia_less_silica_eV": -2.08, "slab_gap_eV": 4.29, "highest_filled_state_shares": {"O": 0.96, "Si": 0.03, "Hf": 0.0, "Ga": 0.01}, "lowest_empty_state_shares": {"O": 0.54, "Si": 0.01, "Hf": 0.29, "Ga": 0.16}, "threshold_shift_V": 1.313, "largest_force_left_eV_per_angstrom": 0.088, "dopants": {"Ga": {"effective_coordination_number": 4.05, "oxygen_bond_angstrom": 1.862, "share_of_its_oxygens_on_Si": 0.24, "share_of_its_oxygens_on_Hf": 0.83}}, "Si_O_Si_bridges": 42, "oxygens_on_one_Si": 12, "O_O_bonds": 0}, "structure_from_the_learned_potentials": {"cell_angstrom": [10.5, 10.5, 29.0], "elements": "O Si Si O O Si Si O O Si O O O O O O Si Si O O O O O Si O O O O O Si O O Si Si Si O O O O O Si O Si O O Si O Si O O O O O O Si Si Si O Si O Si O O O O O Si Si Si O O O O O Hf O O O O O Hf O Hf O Hf O O O O Hf O O O O O Hf O Hf Hf O Hf O O Hf Hf O O O O Hf O O Hf O O Hf Hf O Hf Hf O Hf Hf O O O Hf O O O O Hf O Hf O O Hf Hf O O O O O O O Ga O Ga O Ga Ga O O Ga O O O Ga O O O O Ga Ga", "tags": "10001001011011011111001100001111101001110010110010011001110010110010011122221221212122121122222112222121121211221221121211111121211221122211111111111111111111111111", "positions_angstrom": [[10.436, 4.094, 10.176], [0.858, 0.258, 6.738], [0.683, 7.931, 6.39], [0.767, 7.976, 8.02], [0.993, 10.236, 14.914], [5.648, 7.048, 6.645], [1.409, 3.101, 6.803], [9.916, 5.64, 16.979], [6.904, 7.275, 5.592], [2.93, 2.244, 12.218], [9.836, 8.779, 12.83], [8.52, 2.298, 8.266], [4.135, 1.343, 11.588], [6.436, 0.068, 11.995], [2.857, 6.079, 8.11], [2.267, 1.495, 13.484], [9.974, 5.678, 10.116], [5.734, 1.433, 11.472], [6.03, 4.956, 14.595], [2.204, 9.009, 10.161], [10.346, 3.455, 6.545], [1.143, 9.414, 5.856], [3.583, 3.618, 12.732], [9.313, 8.231, 11.393], [4.306, 6.373, 5.989], [8.108, 4.556, 7.044], [7.948, 8.412, 7.677], [8.141, 2.042, 5.792], [7.655, 8.319, 11.45], [7.534, 2.514, 9.561], [8.658, 1.685, 13.596], [0.912, 6.345, 9.774], [3.235, 8.223, 11.186], [8.178, 8.204, 6.056], [6.298, 9.175, 11.198], [1.36, 10.481, 8.261], [1.685, 6.778, 5.862], [1.732, 2.29, 11.09], [6.339, 9.468, 9.623], [2.553, 7.979, 12.62], [8.206, 0.493, 6.346], [6.148, 6.028, 7.793], [9.796, 7.218, 17.451], [6.993, 0.261, 7.441], [6.399, 2.577, 12.438], [1.599, 1.233, 14.907], [1.627, 2.932, 8.39], [8.802, 3.104, 6.869], [10.063, 9.022, 10.125], [5.395, 8.51, 7.374], [6.852, 3.969, 9.295], [8.454, 2.288, 10.896], [3.506, 6.794, 10.48], [9.749, 0.4, 6.86], [2.838, 5.842, 6.516], [1.412, 3.382, 9.946], [9.173, 2.048, 15.09], [6.29, 2.734, 17.635], [6.639, 9.308, 8.109], [1.596, 1.596, 6.17], [8.043, 2.693, 12.424], [2.412, 4.269, 6.23], [0.282, 2.177, 15.184], [6.189, 1.658, 9.913], [9.667, 7.594, 5.867], [8.064, 9.692, 5.351], [2.47, 5.937, 9.643], [0.899, 9.18, 9.111], [7.376, 5.182, 8.361], [8.665, 5.856, 9.144], [8.534, 4.181, 12.687], [2.611, 4.436, 10.168], [4.554, 6.616, 21.837], [4.224, 8.366, 23.648], [3.075, 10.116, 23.222], [7.032, 4.866, 23.602], [3.001, 4.976, 20.186], [9.477, 8.369, 23.646], [7.075, 10.12, 21.643], [8.11, 4.72, 19.121], [0.411, 1.367, 22.116], [1.548, 7.359, 15.113], [5.668, 4.866, 22.124], [0.914, 7.391, 17.74], [3.078, 3.116, 23.22], [1.78, 4.872, 23.598], [8.698, 2.065, 19.493], [7.081, 6.61, 21.641], [4.886, 7.555, 14.519], [6.472, 6.871, 15.327], [4.551, 3.116, 21.829], [4.55, 10.119, 21.838], [9.802, 6.62, 21.833], [1.779, 1.367, 23.588], [9.476, 4.872, 23.649], [1.963, 9.954, 19.573], [5.774, 4.768, 19.835], [8.331, 6.617, 23.226], [5.666, 1.369, 22.127], [9.474, 1.362, 23.644], [8.33, 3.118, 23.231], [0.35, 4.796, 14.595], [1.826, 3.12, 21.636], [1.845, 3.37, 19.449], [4.616, 8.725, 18.066], [7.081, 3.117, 21.644], [5.684, 10.495, 17.056], [9.802, 3.121, 21.84], [0.951, 1.373, 19.877], [9.892, 1.177, 18.275], [9.796, 10.117, 21.827], [7.035, 8.366, 23.594], [1.468, 5.544, 15.95], [1.826, 10.114, 21.635], [1.83, 6.616, 21.636], [6.973, 3.014, 19.504], [6.851, 6.422, 18.788], [4.22, 1.371, 23.648], [1.425, 8.988, 16.324], [3.078, 6.616, 23.224], [3.157, 8.234, 19.45], [4.372, 1.628, 17.191], [1.888, 6.654, 19.536], [6.044, 8.544, 19.76], [0.456, 4.951, 19.901], [3.32, 8.758, 16.598], [0.417, 4.871, 22.121], [3.173, 5.387, 14.869], [1.783, 8.369, 23.593], [6.516, 8.037, 17.17], [0.728, 8.34, 20.085], [8.329, 10.116, 23.224], [7.032, 1.371, 23.603], [7.473, 9.806, 16.63], [8.319, 10.156, 18.498], [4.222, 4.862, 23.643], [0.415, 8.37, 22.118], [5.664, 8.368, 22.124], [8.396, 3.468, 15.489], [6.02, 1.24, 19.994], [6.816, 5.521, 16.946], [2.224, 5.098, 17.867], [0.765, 10.168, 17.926], [0.266, 3.049, 18.011], [9.629, 8.353, 16.246], [3.186, 7.187, 14.096], [2.676, 1.38, 16.126], [9.758, 4.536, 18.489], [3.657, 3.005, 18.535], [4.169, 4.887, 18.766], [9.076, 8.222, 14.328], [9.572, 6.61, 11.388], [4.782, 8.692, 11.464], [7.001, 10.162, 19.78], [8.711, 7.3, 18.6], [8.353, 6.518, 14.486], [4.761, 6.568, 18.254], [9.112, 4.873, 14.223], [3.629, 0.12, 18.617], [8.792, 0.99, 16.307], [7.441, 8.907, 14.857], [4.902, 2.88, 15.592], [6.56, 3.823, 16.093], [4.398, 4.102, 14.251]]}, "structure_after_r2SCAN": {"cell_angstrom": [10.5, 10.5, 29.0], "elements": "O Si Si O O Si Si O O Si O O O O O O Si Si O O O O O Si O O O O O Si O O Si Si Si O O O O O Si O Si O O Si O Si O O O O O O Si Si Si O Si O Si O O O O O Si Si Si O O O O O Hf O O O O O Hf O Hf O Hf O O O O Hf O O O O O Hf O Hf Hf O Hf O O Hf Hf O O O O Hf O O Hf O O Hf Hf O Hf Hf O Hf Hf O O O Hf O O O O Hf O Hf O O Hf Hf O O O O O O O Ga O Ga O Ga Ga O O Ga O O O Ga O O O O Ga Ga", "tags": "10001001011011011111001100001111101001110010110010011001110010110010011122221221212122121122222112222121121211221221121211111121211221122211111111111111111111111111", "positions_angstrom": [[10.401, 4.148, 10.147], [0.858, 0.258, 6.738], [0.683, 7.931, 6.39], [0.767, 7.976, 8.02], [0.772, 10.651, 14.863], [5.648, 7.048, 6.645], [1.409, 3.101, 6.803], [9.66, 6.041, 16.851], [6.904, 7.275, 5.592], [2.876, 2.418, 12.187], [9.776, 8.926, 12.8], [8.52, 2.298, 8.266], [4.064, 1.464, 11.605], [6.338, 0.133, 11.987], [2.857, 6.079, 8.11], [2.225, 1.81, 13.533], [9.952, 5.737, 10.121], [5.661, 1.505, 11.447], [5.802, 5.305, 14.504], [2.23, 9.021, 10.093], [10.346, 3.455, 6.545], [1.143, 9.414, 5.856], [3.518, 3.834, 12.598], [9.288, 8.31, 11.376], [4.306, 6.373, 5.989], [8.108, 4.556, 7.044], [7.948, 8.412, 7.677], [8.141, 2.042, 5.792], [7.625, 8.403, 11.469], [7.511, 2.512, 9.538], [8.57, 1.935, 13.571], [0.907, 6.39, 9.809], [3.215, 8.249, 11.145], [8.178, 8.204, 6.056], [6.255, 9.233, 11.192], [1.36, 10.481, 8.261], [1.685, 6.778, 5.862], [1.662, 2.35, 11.088], [6.32, 9.493, 9.618], [2.424, 8.097, 12.53], [8.206, 0.493, 6.346], [6.148, 6.028, 7.793], [9.525, 7.611, 17.34], [6.993, 0.261, 7.441], [6.315, 2.672, 12.382], [1.43, 1.625, 14.898], [1.627, 2.932, 8.39], [8.802, 3.104, 6.869], [10.059, 9.066, 10.113], [5.395, 8.51, 7.374], [6.852, 3.969, 9.295], [8.418, 2.329, 10.885], [3.498, 6.797, 10.5], [9.749, 0.4, 6.86], [2.838, 5.842, 6.516], [1.366, 3.419, 9.919], [9.02, 2.424, 15.042], [6.07, 3.145, 17.554], [6.639, 9.308, 8.109], [1.596, 1.596, 6.17], [7.942, 2.851, 12.349], [2.412, 4.269, 6.23], [0.129, 2.613, 15.124], [6.154, 1.673, 9.894], [9.667, 7.594, 5.867], [8.064, 9.692, 5.351], [2.459, 5.959, 9.641], [0.899, 9.18, 9.111], [7.376, 5.182, 8.361], [8.639, 5.894, 9.152], [8.346, 4.38, 12.523], [2.579, 4.453, 10.141], [4.24, 7.093, 21.727], [3.91, 8.842, 23.538], [2.762, 10.593, 23.112], [6.719, 5.343, 23.492], [2.711, 5.447, 20.086], [9.163, 8.846, 23.535], [6.762, 10.596, 21.533], [7.851, 5.155, 19.05], [0.098, 1.843, 22.006], [1.351, 7.661, 15.102], [5.355, 5.342, 22.014], [0.609, 7.83, 17.686], [2.765, 3.592, 23.11], [1.467, 5.348, 23.488], [8.42, 2.468, 19.43], [6.768, 7.087, 21.531], [4.59, 7.881, 14.605], [6.231, 7.219, 15.269], [4.238, 3.593, 21.719], [4.236, 10.596, 21.728], [9.489, 7.096, 21.722], [1.466, 1.843, 23.478], [9.162, 5.348, 23.539], [1.709, 10.397, 19.47], [5.487, 5.218, 19.74], [8.018, 7.093, 23.115], [5.353, 1.845, 22.017], [9.16, 1.839, 23.534], [8.016, 3.594, 23.12], [0.06, 5.198, 14.408], [1.512, 3.597, 21.526], [1.569, 3.826, 19.331], [4.354, 9.15, 17.956], [6.768, 3.593, 21.534], [5.465, 10.896, 16.979], [9.488, 3.597, 21.73], [0.677, 1.821, 19.77], [9.628, 1.576, 18.214], [9.482, 10.593, 21.717], [6.721, 8.843, 23.484], [1.192, 5.806, 15.805], [1.512, 10.59, 21.525], [1.517, 7.092, 21.526], [6.724, 3.463, 19.419], [6.579, 6.849, 18.697], [3.907, 1.847, 23.538], [1.158, 9.356, 16.237], [2.764, 7.092, 23.113], [2.875, 8.658, 19.325], [4.162, 2.036, 17.17], [1.58, 7.11, 19.439], [5.758, 9.005, 19.668], [0.159, 5.4, 19.785], [3.049, 9.244, 16.512], [0.103, 5.347, 22.011], [2.914, 5.6, 14.768], [1.469, 8.845, 23.482], [6.283, 8.436, 17.089], [0.442, 8.818, 19.986], [8.016, 10.592, 23.114], [6.719, 1.847, 23.493], [7.24, 10.182, 16.526], [8.052, 10.566, 18.41], [3.909, 5.339, 23.533], [0.102, 8.846, 22.007], [5.351, 8.844, 22.014], [8.183, 3.824, 15.363], [5.711, 1.705, 19.878], [6.566, 5.894, 16.87], [1.937, 5.504, 17.768], [0.531, 10.592, 17.818], [-0.037, 3.468, 17.9], [9.352, 8.729, 16.128], [2.952, 7.421, 14.076], [2.439, 1.822, 16.156], [9.477, 4.962, 18.367], [3.403, 3.451, 18.47], [3.883, 5.343, 18.668], [8.808, 8.541, 14.22], [9.547, 6.69, 11.39], [4.756, 8.71, 11.47], [6.703, 10.631, 19.661], [8.438, 7.697, 18.483], [8.073, 6.842, 14.349], [4.505, 7.0, 18.129], [8.826, 5.215, 14.017], [3.403, 0.543, 18.559], [8.615, 1.373, 16.249], [7.19, 9.257, 14.756], [4.71, 3.198, 15.502], [6.341, 4.186, 15.993], [4.206, 4.384, 14.148]]}, "run_times": ["melt and quench of 2 cells with the learned potential PET-MAD, 64 runs (164 atoms): 2,658 to 6,344 s each on 4 vCPUs (AMD EPYC, Intel Xeon).", "r²SCAN relaxation, 128 runs (164 atoms): 89 to 1,094 s each on 16 vCPUs (AMD EPYC, Intel Xeon).", "HSE06 single point, 4 runs (164 atoms): 358 to 728 s each on 16 vCPUs (AMD EPYC, Intel Xeon)."]}